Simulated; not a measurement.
{"formula": "Sr3Sn2O7", "space_group": "I4/mmm", "property": "surface energy and band edges", "of": {"face": "(1 0 0)", "termination": "Sr3Sn2O7, with Sr3Sn2O7 at 2.03 Å beneath it as cut"}, "method": {"name": "r²SCAN on a slab, with HSE06 for the band edges that are marked so", "program": "dft", "known_error": "In our tests on ten faces, ionisation energies were on average 0.4 eV off in HSE06 and 0.8 in r²SCAN, and up to 1.1 and 1.7 too low (MgO), and seven faces' affinities 0.3 and 0.4 eV off on average, and up to 0.9 and 1.2; the surface energy is untested."}, "notes": ["The band edges are the crystal's own, and leave out the face's states in the gap.", "The cut breaks 23.8 Sr–O (2.74 to 2.88 Å) and 4.8 Sn–O (2.03 Å) bonds per nm², for the two new faces together.", "The slab is bare and stoichiometric. A learned potential (PET-OMat) chose its cut and starting positions, from which r²SCAN relaxed it, with its middle held. A reconstruction may have been missed.", "The values leave out spin–orbit coupling.", "The remaining notes are on the crystal's structure and ground state.", "The gap in r²SCAN is typically 20 to 30% too narrow, by our tests."], "values": {"surface_energy_J_per_m2": 1.11, "ionisation_energy_eV": 4.96, "electron_affinity_eV": 2.0, "ionisation_energy_hse06_eV": 5.62, "electron_affinity_hse06_eV": 1.72, "gap_at_face_eV": 1.82, "filled_surface_states_above_valence_top_eV": 0.34, "empty_surface_states_below_conduction_bottom_eV": 0.79, "tensile_surface_stress_averaged_over_directions_N_per_m": 1.5, "outer_atoms_move_out_from_slab_middle_A": {"O": {"least": -0.26, "greatest": 0.1}, "Sr": -0.25, "Sn": -0.04}}, "structure": {"cell": {"a": 4.063, "c": 20.671}, "sites": [["Sr", "2a", 0, 0, 0], ["Sr", "4e", 0, 0, 0.1857], ["Sn", "4e", 0, 0, 0.4011], ["O", "2b", 0, 0, 0.5], ["O", "4e", 0, 0, 0.3021], ["O", "8g", 0, 0.5, 0.097]], "relaxed_in": "r²SCAN", "starting_structure": "a calculated one from the Alexandria database", "slab": {"atoms": 108, "thickness_A": 18.3, "surface_cell": {"a": 4.06, "b": 20.67, "gamma": 90.0}}}, "ground_state": {"method": "r²SCAN", "program": "dft", "energy_above_hull_meV_per_atom": 14, "magnetic_order": "none"}, "notes_on_the_results": {"notes": ["The remaining notes are on the crystal's structure and ground state.", "Another structure of this formula, one from the Materials Project in space group Cmcm, lies 13 meV per atom below the crystal."]}, "run_times": {"this_property": ["The learned potential PET-OMat, first guess at the structure, which DFT may not use (12 atoms): 11 s on 4 vCPUs (AMD EPYC).", "The learned potential PET-OMat, screening and relaxations of candidate slabs, 3 runs (at most 128 atoms): from 92 s (1 face) to 8.9 min (14 faces) on 16 vCPUs (AMD EPYC), summing to 12 min.", "r²SCAN relaxation in a fixed cell (24 atoms, 16 k-points, cell with vacuum, 4 steps): 57 s on 4 vCPUs (Intel Xeon).", "r²SCAN relaxation in a fixed cell, 5 runs (cell with vacuum): from 7 s (36 atoms, 16 k-points, 2 steps) to 1.8 min (72 atoms, 9 k-points, 7 steps) on 16 vCPUs, summing to 4.3 min.", "r²SCAN single point, 8 runs: from 16 s (12 atoms, 75 k-points) to 1.9 min (72 atoms, 3 k-points, cell with vacuum) on 4 vCPUs (Intel Xeon), summing to 5.9 min.", "r²SCAN single point, 4 runs (cell with vacuum): from 17 s (48 atoms, 9 k-points) to 30 s (108 atoms, 5 k-points) on 16 vCPUs, summing to 88 s.", "r²SCAN single point with band energies, 3 runs (cell with vacuum): from 44 s (36 atoms, 25 k-points, bands at 23 k-points) to 2.9 min (108 atoms, 5 k-points, bands at 15 k-points) on 16 vCPUs (Intel Xeon), summing to 6.3 min.", "r²SCAN single point with band energies, 2 runs (12 atoms, bands at 1 k-point): 9 s (49 k-points) and 10 s (64 k-points) on 4 vCPUs (Intel Xeon).", "HSE06 single point (12 atoms, 64 k-points): 10 s on 16 vCPUs (AMD EPYC).", "HSE06 single point, 3 runs (cell with vacuum): from 23 s (24 atoms, 9 k-points) to 3.5 min (48 atoms, 9 k-points) on 16 vCPUs (Intel Xeon), summing to 6.3 min.", "Together these used 8.7 vCPU-hours.", "These runs were for 3 cuts of its faces together."]}}